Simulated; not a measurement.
{"formula": "Sr4PSe2Cl", "space_group": "I4/mmm", "property": "electric field gradients and quadrupole couplings", "method": {"name": "r²SCAN+rVV10", "program": "dft", "known_error": "In our tests on 74 crystals, 83 quadrupole couplings of various elements lay typically 10% from the measured ones, and within 25% four times in five, though small ones can be far off."}, "notes": ["The gradients are for atoms at rest. Vzz is the tensor's principal value of largest size. A coupling is the size of eQVzz/h, for the isotope's tabulated quadrupole moment Q (Stone, IAEA, INDC(NDS)-0833, 2021). A site's number counts its element's sites in the structure's order.", "The remaining notes are on the crystal's structure and ground state.", "The gap in r²SCAN+rVV10 is typically 20 to 30% too narrow, by our tests."], "caution": "Some of these results are doubtful; see the notes after them.", "structure": {"cell": {"a": 6.167, "c": 12.54}, "sites": [["Sr", "4c", 0, 0.5, 0], ["Sr", "4e", 0, 0, 0.2345], ["P", "2a", 0, 0, 0], ["Se", "4d", 0, 0.5, 0.25], ["Cl", "2b", 0, 0, 0.5]], "relaxed_in": "r²SCAN+rVV10", "starting_structure": "a calculated one from the Alexandria database"}, "values": {"sites": {"Sr1": {"Vzz_1e21_V_per_m2": 9.14, "asymmetry": 0.93, "isotope": "87Sr", "quadrupole_coupling_size_MHz": 67.4, "highest_NQR_line_MHz": 10.4}, "Sr2": {"Vzz_1e21_V_per_m2": 2.07, "asymmetry": 0.0, "isotope": "87Sr", "quadrupole_coupling_size_MHz": 15.3, "highest_NQR_line_MHz": 2.54}, "P": {"Vzz_1e21_V_per_m2": -1.99, "asymmetry": 0.0}, "Se": {"Vzz_1e21_V_per_m2": 1.51, "asymmetry": 0.0}, "Cl": {"Vzz_1e21_V_per_m2": 0.162, "asymmetry": 0.0, "Vzz_axis": "along c (towards a neighbouring Sr)", "isotope": "35Cl", "quadrupole_coupling_size_MHz": 0.32, "highest_NQR_line_MHz": 0.16}}}, "ground_state": {"method": "r²SCAN+rVV10", "program": "dft", "energy_above_hull_meV_per_atom": 4, "magnetic_order": "none"}, "notes_on_the_results": {"notes": ["By Löwdin's projections, Cl's p orbital along the axis of Vzz holds 1.82 electrons, and the two across it 1.81 each on average. These counts move charge from anions to cations, so they compare only between sites with like neighbours, and to about 0.03 electron. In our tests an imbalance of under 0.2 electron followed the gradient poorly.", "Where the asymmetry is near 1, Vzz's sign and axis say little."]}, "run_times": {"this_property": ["r²SCAN+rVV10 single point with electric field gradients (8 atoms, 144 k-points): 15 s on 4 vCPUs (Intel Xeon).", "r²SCAN+rVV10 single point (8 atoms, 144 k-points): 18 s on 4 vCPUs (Intel Xeon).", "Together these used 2.2 vCPU-minutes."]}}